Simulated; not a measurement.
{"formula": "BeSe", "space_group": "P4_2/mnm", "property": "dielectric response", "method": {"name": "r²SCAN perturbation theory, at 0 K", "program": "dft", "known_error": "In our tests against measurements, in r²SCAN, electronic permittivities of main-group and closed-shell compounds were typically 4% too high (65 crystals), and static ones under 20 were 4% off (85, mostly measured at room temperature)."}, "notes": ["The indices and the reflectance, at normal incidence, hold well below the gap and above the vibrations, and the polarisability is by Clausius and Mossotti's relation. A single permittivity is a mean over directions, and the single index and the reflectance follow from the mean electronic permittivity. The principal indices are listed lowest first, and the birefringence is their spread.", "Tensors have x along a and y in the plane of a and b, and a Born tensor is that of the atom at its site's listed position, with a row for each direction of the field.", "The listed frequencies are harmonic, at Γ and transverse, with each degenerate set given once. Stability away from Γ wasn't calculated.", "The remaining notes are on the crystal's structure and ground state.", "The gap in r²SCAN is typically 20 to 30% too narrow, by our tests."], "caution": "Some of these results are doubtful; see the notes after them.", "values": {"static_permittivity": 7.33, "electronic_permittivity": 5.34, "ionic_permittivity": 1.99, "refractive_index": 2.31, "principal_refractive_indices": [2.293, 2.321, 2.321], "birefringence": 0.028, "reflectance_below_the_gap": 0.157, "electronic_polarisability_Å3_per_formula_unit": 5.08, "static_permittivity_tensor": [[7.68, 0, 0], [0, 7.68, 0], [0, 0, 6.64]], "electronic_permittivity_tensor": [[5.39, 0, 0], [0, 5.39, 0], [0, 0, 5.26]], "born_charges_e": [{"site": "Be", "mean": 1.63, "tensor": [[1.67, 0.24, 0], [0.24, 1.67, 0], [0, 0, 1.55]]}, {"site": "Se", "mean": -1.63, "tensor": [[-1.67, 0.39, 0], [0.39, -1.67, 0], [0, 0, -1.55]]}], "infrared_active_frequencies_cm-1": [187, 448, 533, 543], "permittivity_that_each_adds": [0.01, 1.32, 0.19, 0.46], "other_optical_frequencies_cm-1": [42, 95, 146, 152, 173, 237, 370, 393, 470, 503, 519, 566], "highest_polar_longitudinal_frequency_cm-1": 610}, "measured": ["Measured on BeSe (F-43m): electronic permittivity 6.1.", "Measured on BeSe (F-43m): highest zone-centre phonon 501 cm⁻¹ (film, Raman scattering)."], "structure": {"cell": {"a": 6.267, "c": 3.666}, "sites": [["Be", "4f", 0.1691, 0.1691, 0], ["Se", "4g", 0.191, 0.809, 0]], "relaxed_in": "r²SCAN", "starting_structure": "a calculated one from the Alexandria database"}, "ground_state": {"method": "r²SCAN", "program": "dft", "energy_above_hull_meV_per_atom": 62, "magnetic_order": "none"}, "notes_on_the_results": {"notes": ["The k-mesh may be coarse for the vibrations. It wasn't refined further, since a small error in their forces would change the static permittivity by under 4%.", "Of the 1.99 that the ions add to the mean permittivity, 1.32 comes from the vibration at 448 cm⁻¹ (kinetic energy 89% Be and 11% Se), 0.46 from that at 543 cm⁻¹ (90% Be and 10% Se) and 0.19 from that at 533 cm⁻¹ (99% Be). The polar vibrations' mean frequency, weighted by what each adds and taken over inverse squares, is 473 cm⁻¹.", "The lowest optical vibration's kinetic energy is 93% Se, and the highest one's 100% Be.", "The structure's symmetry forbids piezoelectricity.", "The remaining notes are on the crystal's structure and ground state.", "The crystal lies 62 meV per atom above another structure of this formula, one from the Materials Project in space group F-43m."]}, "run_times": {"this_property": ["r²SCAN DFPT Γ-point phonons, permittivity and Born charges with their ground state (8 atoms, 72 k-points, 225-point k-mesh for the density and further k-points of its own for the field's response): 74 s on 4 vCPUs (Intel Xeon)."]}}